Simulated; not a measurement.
{"formula": "Na3P", "space_group": "P6_3/mmc", "property": "electronic permittivity and Born charges", "method": {"name": "HSE06 perturbation theory, with the ions held, on the structure from r²SCAN", "program": "dft", "known_error": "In our tests of HSE06 on 19 crystals without moments, the electronic permittivity was typically 2% from the measured one, and at worst 35% too low."}, "notes": ["The indices and the reflectance, at normal incidence, hold well below the gap and above the vibrations, and the polarisability is by Clausius and Mossotti's relation. A single permittivity is a mean over directions, and the single index and the reflectance follow from the mean electronic permittivity. The principal indices are listed lowest first, and the birefringence is their spread.", "Tensors have x along a and y in the plane of a and b, and a Born tensor is that of the atom at its site's listed position, with a row for each direction of the field. An element's sites are numbered in the structure's order.", "The structure's stability wasn't tested in HSE06."], "caution": "Some of these results are doubtful; see the notes after them.", "values": {"electronic_permittivity": 6.42, "refractive_index": 2.53, "principal_refractive_indices": [2.528, 2.528, 2.547], "birefringence": 0.019, "reflectance_below_the_gap": 0.189, "electronic_polarisability_Å3_per_formula_unit": 14.2, "electronic_permittivity_tensor": [[6.39, 0, 0], [0, 6.39, 0], [0, 0, 6.49]], "born_charges_e": [{"site": "Na1", "mean": 0.88, "tensor": [[1.05, 0, 0], [0, 1.05, 0], [0, 0, 0.56]]}, {"site": "Na2", "mean": 0.96, "tensor": [[0.89, 0, 0], [0, 0.89, 0], [0, 0, 1.08]]}, {"site": "P", "mean": -2.8, "tensor": [[-2.83, 0, 0], [0, -2.83, 0], [0, 0, -2.72]]}]}, "structure": {"cell": {"a": 4.928, "c": 8.775}, "sites": [["Na", "2b", 0, 0, 0.25], ["Na", "4f", "1/3", "2/3", 0.5804], ["P", "2c", "1/3", "2/3", 0.25]], "relaxed_in": "r²SCAN", "starting_structure": "a measured one from the Crystallography Open Database"}, "ground_state": {"method": "r²SCAN", "program": "dft", "energy_above_hull_meV_per_atom": 0, "magnetic_order": "none"}, "notes_on_the_results": {"notes": ["Where the gap without exact exchange is narrow or closed, as it is here, HSE06's electronic permittivity can be far off.", "The remaining notes are on the crystal's structure and ground state.", "At its size, the gap in r²SCAN is typically 20 to 40% too narrow, by our tests, and can be under half the real one."]}, "run_times": {"this_property": ["HSE06 single point (8 atoms, 75 k-points): 11 s on 16 vCPUs (Intel Xeon).", "HSE06 DFPT permittivity and Born charges with their ground state (8 atoms, 75 k-points, 600-point k-mesh for the field's response in a reduced basis, 1,568-point k-mesh for the sum of the electric susceptibility, 18-point k-mesh for the exact exchange in that response): 6.1 min on 32 vCPUs (Intel Xeon).", "Together these used 3.3 vCPU-hours."]}}